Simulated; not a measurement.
{"series": "A monolayer of NbOCl₂", "what_changes": "the strain along x (with y held)", "about": "These values are gathered from the members' own records, and the series may have further members that aren't given here. A pair of members is compared in the methods that have both. The methods disagree on it if two put it in opposite orders, each by more than any stated margin, and it's otherwise too close to tell if one is within that margin. Signs are counted likewise. A percentage is null where the mean size is within the margin. Agreement between methods doesn't show that they're right.", "quantities": [{"quantity": "the size of the polarisation along x, in pC/m", "methods_and_checks": ["Plane-wave PAW DFT in VASP, for free-standing layers with static nuclei, each in its method's own structure. Any values in HSE06 or the RPA are instead single points on the r²SCAN+rVV10 structures. Each layer's type of structure is assumed, and it may never have been made in that form. The layer has metal–oxygen chains along x, which halogens bridge along y, in a rectangular cell of 8 atoms. Its polar shift is the metals' along x, from midway between their oxygens. The pairing is the difference between the long and short metal–metal distances along y. The barrier is the top of the path over the polar form, with that form's lattice held. Polarisations, energies and gaps weren't checked against measurements. r²SCAN+rVV10's polar displacements are 21% off those measured in bulk crystals."], "members": [{"member": "−2% strain", "note": "In r²SCAN+rVV10, PBEsol and LDA it's unstable, and is left out.", "r²SCAN": 57.0}, {"member": "0% strain", "r²SCAN+rVV10": 144.0, "r²SCAN": 158.0, "PBEsol": 146.0, "LDA": 83.0, "HSE06": 140.0}, {"member": "+2% strain", "r²SCAN+rVV10": 201.0, "r²SCAN": 209.0, "PBEsol": 204.0, "LDA": 170.0, "HSE06": 196.0}, {"member": "+4% strain", "r²SCAN+rVV10": 239.0, "r²SCAN": 245.0, "PBEsol": 242.0, "LDA": 219.0, "HSE06": 234.0}], "agreement": {"margin": 2.0, "all methods": {"on_each_member's_sign": {"agree": 3, "disagree": 0}, "on_each_pair's_order": {"agree": 3, "disagree": 0}}, "r²SCAN+rVV10 against r²SCAN": {"on_each_member's_sign": {"agree": 3, "disagree": 0}, "on_each_pair's_order": {"agree": 3, "disagree": 0}, "mean_difference": -9.33, "mean_absolute_difference_as_percent_of_the_mean_size": 4.6, "mean_absolute_difference_in_changes_between_members_as_percent_of_their_mean_size": 9.2}, "PBEsol against r²SCAN": {"on_each_member's_sign": {"agree": 3, "disagree": 0}, "on_each_pair's_order": {"agree": 3, "disagree": 0}, "mean_difference": -6.67, "mean_absolute_difference_as_percent_of_the_mean_size": 3.3, "mean_absolute_difference_in_changes_between_members_as_percent_of_their_mean_size": 10.3}, "LDA against r²SCAN": {"on_each_member's_sign": {"agree": 3, "disagree": 0}, "on_each_pair's_order": {"agree": 3, "disagree": 0}, "mean_difference": -46.7, "mean_absolute_difference_as_percent_of_the_mean_size": 22.9, "mean_absolute_difference_in_changes_between_members_as_percent_of_their_mean_size": 56.3}, "HSE06 against r²SCAN": {"on_each_member's_sign": {"agree": 3, "disagree": 0}, "on_each_pair's_order": {"agree": 3, "disagree": 0}, "mean_difference": -14.0, "mean_absolute_difference_as_percent_of_the_mean_size": 6.9, "mean_absolute_difference_in_changes_between_members_as_percent_of_their_mean_size": 8.0}}}, {"quantity": "the barrier to uniform reversal with the lattice held, in meV per cell", "methods_and_checks": ["Plane-wave PAW DFT in VASP, for free-standing layers with static nuclei, each in its method's own structure. Any values in HSE06 or the RPA are instead single points on the r²SCAN+rVV10 structures. Each layer's type of structure is assumed, and it may never have been made in that form. The layer has metal–oxygen chains along x, which halogens bridge along y, in a rectangular cell of 8 atoms. Its polar shift is the metals' along x, from midway between their oxygens. The pairing is the difference between the long and short metal–metal distances along y. The barrier is the top of the path over the polar form, with that form's lattice held. Polarisations, energies and gaps weren't checked against measurements. r²SCAN+rVV10's polar displacements are 21% off those measured in bulk crystals."], "members": [{"member": "−2% strain", "note": "In r²SCAN+rVV10, PBEsol and LDA it's unstable, and is left out.", "r²SCAN": 0.7}, {"member": "0% strain", "r²SCAN+rVV10": 20.62, "r²SCAN": 30.43, "PBEsol": 19.62, "LDA": 2.68, "HSE06": 40.82}, {"member": "+2% strain", "r²SCAN+rVV10": 82.75, "r²SCAN": 101.96, "PBEsol": 79.59, "LDA": 36.53, "HSE06": 124.89}, {"member": "+4% strain", "r²SCAN+rVV10": 185.75, "r²SCAN": 214.43, "PBEsol": 179.47, "LDA": 110.24, "HSE06": 248.93}], "agreement": {"margin": 0.5, "all methods": {"on_each_member's_sign": {"agree": 3, "disagree": 0}, "on_each_pair's_order": {"agree": 3, "disagree": 0}}, "r²SCAN+rVV10 against r²SCAN": {"on_each_member's_sign": {"agree": 3, "disagree": 0}, "on_each_pair's_order": {"agree": 3, "disagree": 0}, "mean_difference": -19.2, "mean_absolute_difference_as_percent_of_the_mean_size": 16.6, "mean_absolute_difference_in_changes_between_members_as_percent_of_their_mean_size": 10.3}, "PBEsol against r²SCAN": {"on_each_member's_sign": {"agree": 3, "disagree": 0}, "on_each_pair's_order": {"agree": 3, "disagree": 0}, "mean_difference": -22.7, "mean_absolute_difference_as_percent_of_the_mean_size": 19.6, "mean_absolute_difference_in_changes_between_members_as_percent_of_their_mean_size": 13.1}, "LDA against r²SCAN": {"on_each_member's_sign": {"agree": 3, "disagree": 0}, "on_each_pair's_order": {"agree": 3, "disagree": 0}, "mean_difference": -65.8, "mean_absolute_difference_as_percent_of_the_mean_size": 56.9, "mean_absolute_difference_in_changes_between_members_as_percent_of_their_mean_size": 41.5}, "HSE06 against r²SCAN": {"on_each_member's_sign": {"agree": 3, "disagree": 0}, "on_each_pair's_order": {"agree": 3, "disagree": 0}, "mean_difference": 22.6, "mean_absolute_difference_as_percent_of_the_mean_size": 19.6, "mean_absolute_difference_in_changes_between_members_as_percent_of_their_mean_size": 13.1}}}, {"quantity": "the energy with no polar shift over the polar form's, on that form's lattice, in meV per cell", "methods_and_checks": ["Plane-wave PAW DFT in VASP, for free-standing layers with static nuclei, each in its method's own structure. Any values in HSE06 or the RPA are instead single points on the r²SCAN+rVV10 structures. Each layer's type of structure is assumed, and it may never have been made in that form. The layer has metal–oxygen chains along x, which halogens bridge along y, in a rectangular cell of 8 atoms. Its polar shift is the metals' along x, from midway between their oxygens. The pairing is the difference between the long and short metal–metal distances along y. The barrier is the top of the path over the polar form, with that form's lattice held. Polarisations, energies and gaps weren't checked against measurements. r²SCAN+rVV10's polar displacements are 21% off those measured in bulk crystals."], "members": [{"member": "−2% strain", "note": "In r²SCAN+rVV10, PBEsol and LDA it's unstable, and is left out.", "r²SCAN": 0.7}, {"member": "0% strain", "r²SCAN+rVV10": 36.99, "r²SCAN": 56.48, "PBEsol": 34.93, "LDA": 3.2, "HSE06": 76.54}, {"member": "+2% strain", "r²SCAN+rVV10": 160.75, "r²SCAN": 199.83, "PBEsol": 153.89, "LDA": 68.17, "HSE06": 245.09}, {"member": "+4% strain", "r²SCAN+rVV10": 368.57, "r²SCAN": 427.28, "PBEsol": 354.66, "LDA": 215.34, "HSE06": 498.91}], "agreement": {"margin": 0.5, "all methods": {"on_each_member's_sign": {"agree": 3, "disagree": 0}, "on_each_pair's_order": {"agree": 3, "disagree": 0}}, "r²SCAN+rVV10 against r²SCAN": {"on_each_member's_sign": {"agree": 3, "disagree": 0}, "on_each_pair's_order": {"agree": 3, "disagree": 0}, "mean_difference": -39.1, "mean_absolute_difference_as_percent_of_the_mean_size": 17.2, "mean_absolute_difference_in_changes_between_members_as_percent_of_their_mean_size": 10.6}, "PBEsol against r²SCAN": {"on_each_member's_sign": {"agree": 3, "disagree": 0}, "on_each_pair's_order": {"agree": 3, "disagree": 0}, "mean_difference": -46.7, "mean_absolute_difference_as_percent_of_the_mean_size": 20.5, "mean_absolute_difference_in_changes_between_members_as_percent_of_their_mean_size": 13.8}, "LDA against r²SCAN": {"on_each_member's_sign": {"agree": 3, "disagree": 0}, "on_each_pair's_order": {"agree": 3, "disagree": 0}, "mean_difference": -132.0, "mean_absolute_difference_as_percent_of_the_mean_size": 58.1, "mean_absolute_difference_in_changes_between_members_as_percent_of_their_mean_size": 42.8}, "HSE06 against r²SCAN": {"on_each_member's_sign": {"agree": 3, "disagree": 0}, "on_each_pair's_order": {"agree": 3, "disagree": 0}, "mean_difference": 45.7, "mean_absolute_difference_as_percent_of_the_mean_size": 20.0, "mean_absolute_difference_in_changes_between_members_as_percent_of_their_mean_size": 13.9}}}, {"quantity": "the polar shift along x, in Å", "methods_and_checks": ["Plane-wave PAW DFT in VASP, for free-standing layers with static nuclei, each in its method's own structure. Any values in HSE06 or the RPA are instead single points on the r²SCAN+rVV10 structures. Each layer's type of structure is assumed, and it may never have been made in that form. The layer has metal–oxygen chains along x, which halogens bridge along y, in a rectangular cell of 8 atoms. Its polar shift is the metals' along x, from midway between their oxygens. The pairing is the difference between the long and short metal–metal distances along y. The barrier is the top of the path over the polar form, with that form's lattice held. Polarisations, energies and gaps weren't checked against measurements. r²SCAN+rVV10's polar displacements are 21% off those measured in bulk crystals."], "members": [{"member": "−2% strain", "note": "In r²SCAN+rVV10, PBEsol and LDA it's unstable, and is left out.", "r²SCAN": 0.043}, {"member": "0% strain", "r²SCAN+rVV10": 0.118, "r²SCAN": 0.133, "PBEsol": 0.115, "LDA": 0.061}, {"member": "+2% strain", "r²SCAN+rVV10": 0.181, "r²SCAN": 0.194, "PBEsol": 0.179, "LDA": 0.139}, {"member": "+4% strain", "r²SCAN+rVV10": 0.236, "r²SCAN": 0.248, "PBEsol": 0.234, "LDA": 0.198}], "agreement": {"margin": 0.01, "all methods": {"on_each_member's_sign": {"agree": 3, "disagree": 0}, "on_each_pair's_order": {"agree": 3, "disagree": 0}}, "r²SCAN+rVV10 against r²SCAN": {"on_each_member's_sign": {"agree": 3, "disagree": 0}, "on_each_pair's_order": {"agree": 3, "disagree": 0}, "mean_difference": -0.0133, "mean_absolute_difference_as_percent_of_the_mean_size": 7.0, "mean_absolute_difference_in_changes_between_members_as_percent_of_their_mean_size": 2.6}, "PBEsol against r²SCAN": {"on_each_member's_sign": {"agree": 3, "disagree": 0}, "on_each_pair's_order": {"agree": 3, "disagree": 0}, "mean_difference": -0.0157, "mean_absolute_difference_as_percent_of_the_mean_size": 8.2, "mean_absolute_difference_in_changes_between_members_as_percent_of_their_mean_size": 3.5}, "LDA against r²SCAN": {"on_each_member's_sign": {"agree": 3, "disagree": 0}, "on_each_pair's_order": {"agree": 3, "disagree": 0}, "mean_difference": -0.059, "mean_absolute_difference_as_percent_of_the_mean_size": 30.8, "mean_absolute_difference_in_changes_between_members_as_percent_of_their_mean_size": 19.1}}}, {"quantity": "the gap, in eV", "methods_and_checks": ["Plane-wave PAW DFT in VASP, for free-standing layers with static nuclei, each in its method's own structure. Any values in HSE06 or the RPA are instead single points on the r²SCAN+rVV10 structures. Each layer's type of structure is assumed, and it may never have been made in that form. The layer has metal–oxygen chains along x, which halogens bridge along y, in a rectangular cell of 8 atoms. Its polar shift is the metals' along x, from midway between their oxygens. The pairing is the difference between the long and short metal–metal distances along y. The barrier is the top of the path over the polar form, with that form's lattice held. Polarisations, energies and gaps weren't checked against measurements. r²SCAN+rVV10's polar displacements are 21% off those measured in bulk crystals."], "members": [{"member": "−2% strain", "note": "In r²SCAN+rVV10, PBEsol and LDA it's unstable, and is left out.", "r²SCAN": 1.024}, {"member": "0% strain", "r²SCAN+rVV10": 1.112, "r²SCAN": 1.138, "PBEsol": 0.771, "PBEsol with spin–orbit coupling": 0.77, "LDA": 0.642, "HSE06": 1.872}, {"member": "+2% strain", "r²SCAN+rVV10": 1.276, "r²SCAN": 1.309, "PBEsol": 0.94, "PBEsol with spin–orbit coupling": 0.938, "LDA": 0.792, "HSE06": 2.05}, {"member": "+4% strain", "r²SCAN+rVV10": 1.441, "r²SCAN": 1.477, "PBEsol": 1.108, "PBEsol with spin–orbit coupling": 1.107, "LDA": 0.968, "HSE06": 2.226}], "agreement": {"margin": 0.02, "all methods": {"on_each_member's_sign": {"agree": 3, "disagree": 0}, "on_each_pair's_order": {"agree": 3, "disagree": 0}}, "r²SCAN+rVV10 against r²SCAN": {"on_each_member's_sign": {"agree": 3, "disagree": 0}, "on_each_pair's_order": {"agree": 3, "disagree": 0}, "mean_difference": -0.0317, "mean_absolute_difference_as_percent_of_the_mean_size": 2.4, "mean_absolute_difference_in_changes_between_members_as_percent_of_their_mean_size": 2.9}, "PBEsol against r²SCAN": {"on_each_member's_sign": {"agree": 3, "disagree": 0}, "on_each_pair's_order": {"agree": 3, "disagree": 0}, "mean_difference": -0.368, "mean_absolute_difference_as_percent_of_the_mean_size": 28.2, "mean_absolute_difference_in_changes_between_members_as_percent_of_their_mean_size": 0.6}, "PBEsol with spin–orbit coupling against r²SCAN": {"on_each_member's_sign": {"agree": 3, "disagree": 0}, "on_each_pair's_order": {"agree": 3, "disagree": 0}, "mean_difference": -0.37, "mean_absolute_difference_as_percent_of_the_mean_size": 28.3, "mean_absolute_difference_in_changes_between_members_as_percent_of_their_mean_size": 0.9}, "LDA against r²SCAN": {"on_each_member's_sign": {"agree": 3, "disagree": 0}, "on_each_pair's_order": {"agree": 3, "disagree": 0}, "mean_difference": -0.507, "mean_absolute_difference_as_percent_of_the_mean_size": 38.8, "mean_absolute_difference_in_changes_between_members_as_percent_of_their_mean_size": 6.2}, "HSE06 against r²SCAN": {"on_each_member's_sign": {"agree": 3, "disagree": 0}, "on_each_pair's_order": {"agree": 3, "disagree": 0}, "mean_difference": 0.741, "mean_absolute_difference_as_percent_of_the_mean_size": 56.7, "mean_absolute_difference_in_changes_between_members_as_percent_of_their_mean_size": 4.4}}}]}